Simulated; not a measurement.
{"formula": "CaCN2", "space_group": "R-3m", "property": "point defect", "of": {"defect": "Na on Ca's site"}, "method": {"name": "r²SCAN supercell at one k-point, searched from several starting structures in PBEsol, relaxed in VASP, given its energies by single points in our DFT code, corrected for its size, and set against HSE06's band edges", "program": "VASP 6.6.1 for the supercells' structures, with our DFT code for their energies, our DFT code for the band edges and the permittivity, and pydefect 0.10.1 for the correction", "known_error": "Twenty-four acceptors' levels were 0.26 eV from measured ones on average, and mostly too deep, and localised holes were up to 0.8 eV too deep; formation energies were 0.5 eV off for Schottky and Frenkel pairs, nearly all in halides, and a like calculation of neutral oxygen vacancies was 0.8 eV off. All those tests but the oxygen vacancies' had VASP's energies for the supercells, and not our DFT code's. The cells weren't relaxed again in our DFT code, which would usually change the energies only slightly. A capture's relaxation and emission peak are more sensitive to that."}, "notes": ["Charges from +1 to −1 were calculated, in a supercell of 64 atoms whose images lie 9.8 Å apart. There, at one mean-value k-point, away from Γ, VASP relaxed five defect structures with PBEsol, and then, with r²SCAN, the best at each charge that the defect held. A relaxation stops, often at its first step in the second functional, once it is predicted to gain under 4 meV more in the first or 8 meV in the second, and that gain is counted. One that runs out of steps may have up to 50 meV left. The size correction (after Kumagai and Oba) uses a static permittivity of 6.1 to 10.3 by axis.", "The remaining notes are on the crystal's structure and ground state.", "The gap in r²SCAN is typically 20 to 30% too narrow, by our tests."], "caution": "Some of these results are doubtful; see the notes after them.", "values": {"host_band_gap_eV": 4.82, "stable_charges": [0, -1], "further_charges_may_be_stable": true, "transition_levels": [{"charges": "0/-1", "above_valence_band_eV": 0.86, "below_conduction_band_eV": 3.96, "kind": "hole localised at the defect"}], "formation_energy_with_fermi_level_at_valence_band_top_eV": {"0": 2.43, "-1": 3.29}, "formation_energy_with_fermi_level_in_mid_gap_eV": 0.88, "growth_for_these_energies": {"favours_the_defect": "most", "chemical_potentials_from_elements_at_0_K_eV": {"Na": -0.5, "Ca": -2.04}, "in_equilibrium_with": ["elemental C", "N₂ gas at 1000 K and 1 bar", "solid Na₄Ca(CN₂)₃ from our own calculations"]}, "unpaired_electrons": {"0": 1, "-1": 0}, "capture_of_a_carrier": {"charge_before": 0, "captures": "electron", "zero_phonon_line_eV": 3.96, "relaxation_energy_eV": 0.75, "mean_phonon_energy_meV": 61, "huang_rhys_factor": 12.2, "classical_barrier_to_nonradiative_capture_eV": 3.46, "emission_peak_if_radiative_eV": 3.21, "emission_width_at_300_K_eV": 0.55}}, "structure": {"cell": {"a": 3.683, "c": 14.795}, "sites": [["Ca", "3a", 0, 0, 0], ["C", "3b", 0, 0, 0.5], ["N", "6c", 0, 0, 0.417]], "relaxed_in": "r²SCAN", "starting_structure": "a measured one from the Crystallography Open Database"}, "ground_state": {"method": "r²SCAN", "program": "our DFT code", "energy_above_hull_meV_per_atom": 0, "magnetic_order": "none"}, "notes_on_the_results": {"notes": ["Aligned by the mean electrostatic potential, HSE06's valence-band top lies 0.49 eV below r²SCAN's, and its conduction-band bottom 0.34 eV above r²SCAN's, whose gap is 3.99 eV with the supercell's settings. Unless it is said below, a deep level stays put while those edges move, so its depth changes by that edge's shift.", "The formation energies and levels are from single points in our DFT code with r²SCAN, at the same k-point, on the structures that VASP relaxed: the perfect cell's and the defect's at a charge of −1, and also as the trapped hole distorts it. The elements' energies are our DFT code's too, as the chemical potentials are. The structures, the spins, the orbitals that decide which states count and the relaxation that follows a capture are VASP's. So are r²SCAN's own gap and band edges above, and the energy by which the perfect crystal traps a carrier, which therefore compares only roughly with the energies here.", "At the level (0/−1) the hole is localised on and around one N (one with 1 C, 2 Ca and 1 Na neighbours). Its energy is taken from the orbital that it empties, in the distorted cell with that orbital filled, since r²SCAN would spread it out, and moves with the valence-band top from r²SCAN to HSE06. It isn't known whether the defect can turn positive, since no starting structure put a second hole into the first one's distortion.", "At a charge of −1, it has 6 N at 2.55 Å, where Ca had 6 N at 2.46 Å. At a charge of 0 the defect has the localised hole. 43% of its orbital is on one N, with 40% on another N nearby. The first N's bond to C, of 1.22 Å, hardly changes, its 2 bonds to Ca, of 2.41 Å, lengthen by 0.09 Å, and its bond to Na, of 2.55 Å, lengthens by 0.16 Å.", "At a charge of 0 the defect can capture an electron from the conduction-band bottom, which frees 3.96 eV. The atoms then move, by 1.8 amu^½ Å in mass-weighted distance, and give 0.75 eV to phonons, so the emission peaks at 3.21 eV. Of that relaxation, 0.34 eV is the correction for the cell's size, mostly for the ions' polarisation beyond it. The motion and its forces are only those within the cell. By the forces that set off that motion, the phonons' mean energy is 61 meV, and so the Huang–Rhys factor is 12. That makes the band 0.50 eV wide at half its height in the cold, and 0.55 eV at 300 K. The two states' parabolas cross 3.5 eV up, which is the classical barrier to capture without light. Any error in HSE06's gap passes into these energies. Stiff modes rule the phonons' mean energy, so the Huang–Rhys factor is a lower bound. The electron is taken from its band's edge, though by this method it first traps itself in this crystal, by 0.50 eV, which would lower the zero-phonon line by as much. In our tests in GaN, this method's emission peaks were 0.15 to 0.9 eV too low.", "By this method a hole also traps itself in the perfect crystal, by 0.17 eV, so no more than the rest of its depth binds it to the defect.", "N₂ is taken as no richer than at 1000 K and 1 bar, and all else is at 0 K. With the Fermi level less than 1.53 eV below the conduction-band bottom its energy is below zero, so it would form until it had pushed the Fermi level back.", "Only the nearest neighbours are listed, so longer bonds may be left out. HSE06 often makes so wide a gap too narrow, by a few tenths of an eV or, in the widest, by over 2 eV, so levels may lie further from one edge or both than is given, and one just inside the true gap may be missed. The edges' error also passes into the formation energies of charged states, and of those with a shallow or localised carrier."]}, "run_times": {"this_property": ["Our DFT code, r²SCAN single point, 4 runs: from 3 s (4 atoms, 196 k-points) to 23 s (64 atoms, 1 k-point, charged cell) on 4 vCPUs, summing to 72 s.", "Our DFT code, HSE06 single point with band energies (4 atoms, 108 k-points, bands at 3 k-points): 8 s on 16 vCPUs (AMD EPYC).", "Our DFT code, r²SCAN single point with band energies, 2 runs (4 atoms, 320 k-points): 5 s (bands at 4 k-points) and 7 s (bands at 26 k-points) on 4 vCPUs.", "Our DFT code, r²SCAN DFPT Γ-point phonons, permittivity and Born charges with their ground state (4 atoms, 196 k-points, further k-points of its own for the field's response): 13 s on 4 vCPUs (AMD EPYC).", "pydefect, finite-size charge corrections, 8 runs: 3 to 6 s each on 4 vCPUs, summing to 28 s.", "Its runs, timed or not, include those on the perfect crystal, and any on an element, but not those behind its hull of competing phases."]}}